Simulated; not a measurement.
{"formula": "Cs2CrO4", "space_group": "Pnma", "property": "relaxed structure and ground state", "method": {"name": "LAK", "program": "VASP 6.6.1", "in_general": "The crystal is relaxed with density functional theory in VASP, a plane-wave PAW code, using LAK, a meta-GGA functional, with spin. DFT starts from a learned potential's guess (PET-MAD or PET-OMat) where that lies near the starting structure, and from the starting structure too where the guess goes far. A few collinear magnetic orders are tried wherever a moment survives, and the relaxation keeps the starting symmetry unless such an order lowers it. All this is at 0 K, for perfectly ordered crystals, without zero-point energy, spin–orbit coupling, a Hubbard U or long-range dispersion forces. VASP gives the energies, forces and stresses, and our own optimiser moves the atoms and the cell, with the stress corrected for the finite cutoff."}, "values": {"volume_Å3_per_atom": 21.29, "density_g_per_cm3": 4.25, "formation_energy_eV_per_atom": -2.187, "band_gap_eV": 3.51, "least_direct_gap_eV": 3.52, "magnetic_order": "none"}, "structure": {"cell": {"a": 8.423, "b": 6.298, "c": 11.239}, "sites": [["Cs", "4c", 0.0154, 0.25, 0.1992], ["Cs", "4c", 0.3306, 0.25, 0.9085], ["Cr", "4c", 0.2671, 0.25, 0.5778], ["O", "4c", 0.2095, 0.25, 0.437], ["O", "4c", 0.4623, 0.25, 0.5859], ["O", "8d", 0.1964, 0.0355, 0.6435]], "relaxed_in": "LAK", "starting_structure": "a measured one from the Crystallography Open Database", "before_relaxation": {"space_group": "Pnma", "cell": {"a": 8.363, "b": 6.226, "c": 11.135}, "sites": [["Cs", "4c", 0.019, 0.25, 0.2], ["Cs", "4c", 0.322, 0.25, 0.917], ["Cr", "4c", 0.242, 0.25, 0.583], ["O", "4c", 0.178, 0.25, 0.447], ["O", "4c", 0.433, 0.25, 0.583], ["O", "8d", 0.178, 0.039, 0.65]]}}, "measured": ["Measured at an unlisted temperature: a = 8.363 Å, b = 6.226 Å and c = 11.135 Å (Miller, Zeitschrift für Kristallographie, 1938; COD 1010443). Cells that old were often given in kX units, and so may be 0.2% too short. The relaxed volume is 2.8% larger. In the measured cell, the relaxed fractional coordinates put every atom within 0.29 Å of its measured place."], "notes_on_the_results": {"notes": ["Relaxed Cs₂CrO₄: space group Pnma, 28 atoms in the primitive cell, 21.29 Å³ per atom, 4.25 g/cm³", "Neighbours: Cs1 has 9 O at 3.00 to 3.40 Å. Cs2 has 11 O at 3.10 to 3.79 Å and 4 Cr (1 at 3.68, 1 at 3.76 and 2 at 3.77 Å) [2 more O at 4.47 Å]. Cr has 4 O at 1.65 Å [CrO₄ tetrahedron]. O1 has 1 Cr at 1.65 Å and 5 Cs (4 at 3.00 to 3.18 and 1 at 3.63 Å). O2 has 1 Cr at 1.65 Å and 5 Cs at 3.10 to 3.79 Å. O3 has 1 Cr at 1.65 Å and 5 Cs at 3.09 to 3.46 Å.", "DFT ends in this structure both from the starting structure and from a learned potential's guess.", "Formation energy: −2.187 eV per atom, from bcc Cs (space group Im-3m), antiferromagnetic bcc Cr (space group Im-3m) and O₂ molecules.", "Magnetism: no moments survive from a start with parallel spins.", "Band gap (LAK): 3.51 eV, indirect, from a point near k = (0, 0.28, 0) to Γ. At their nearest, the two edges' k-points lie 0.28 Å⁻¹ apart. The least direct gap is 3.52 eV, at Γ. Here k is in the reciprocal axes of the conventional cell."]}, "run_times": {"this_calculation": ["The learned potential PET-OMat, first guess at the structure, which DFT may not use (28 atoms): 9 s on 4 vCPUs (AMD EPYC).", "VASP, LAK single point, 2 runs (28 atoms, 12 k-points, spin-polarised, light settings): 17 min each on 4 vCPUs (Intel Xeon).", "VASP, LAK single point (28 atoms, 36 k-points): 7.8 min on 16 vCPUs (AMD EPYC).", "The learned potential PET-OMat, finite-difference Hessian to precondition DFT's relaxation, 2 runs (28 atoms): 11 to 13 s each on 4 vCPUs (AMD EPYC).", "VASP, LAK relaxation, 2 runs (28 atoms, 9 steps): 20 min (12 k-points) and 25 min (8 k-points) on 16 vCPUs (AMD EPYC).", "VASP, LAK single point with band energies (28 atoms, 16 k-points, bands at 77 k-points): 35 min on 16 vCPUs (AMD EPYC).", "Together these used 26 vCPU-hours."]}}